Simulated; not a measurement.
{"formula": "Sr6PtP2N", "space_group": "P2_1/c", "property": "Bader charges", "method": {"name": "r²SCAN+rVV10, with Bader's analysis of the density", "program": "our DFT code", "known_error": "In our tests on over 100 crystals, our DFT code's and VASP's mean charges of an element differed by 0.01 e in the median, and by about 0.3 e at most, in perchlorates, where our DFT code's match a calculation with all the electrons."}, "notes": ["A Bader charge is not an oxidation state: in a salt it's usually smaller, and in an alloy it also counts how the atoms share the space.", "Our own script averages the atoms' charges, and gives any maximum of the density on a bond between two like atoms of a non-metal or metalloid to those atoms.", "The values leave out spin–orbit coupling.", "The remaining notes are on the crystal's structure and ground state.", "r²SCAN+rVV10 can choose the wrong magnetic order, or give one to a crystal that really has none."], "caution": "The crystal's structure or ground state is in some doubt; see the notes after the results.", "structure": {"cell": {"a": 7.133, "b": 7.81, "c": 12.388, "beta": 124.03}, "sites": [["Sr", "4e", 0.1374, 0.1727, 0.4354], ["Sr", "4e", 0.2667, 0.7069, 0.4332], ["Sr", "4e", 0.4034, 0.0536, 0.2683], ["Pt", "2a", 0, 0, 0], ["P", "4e", 0.2129, 0.0905, 0.7491], ["N", "2d", 0.5, 0, 0.5]], "relaxed_in": "r²SCAN+rVV10", "starting_structure": "a calculated one from the Alexandria database"}, "values": {"mean_charges_e": {"Sr": 1.34, "Pt": -1.93, "P": -2.06, "N": -2.02}, "mean_basin_volumes_Å3": {"Sr": 21.5, "Pt": 44.3, "P": 44.8, "N": 22.9}}, "ground_state": {"method": "r²SCAN+rVV10", "program": "our DFT code", "energy_above_hull_meV_per_atom": 84, "magnetic_order": "ferromagnetic", "kind_of_order_is_decided_in_this_method": false}, "notes_on_the_results": {"notes": ["The remaining notes are on the crystal's structure and ground state.", "The magnetic order is undecided, since a rougher run with opposed spins, which are slight within the atomic spheres, ended near or below parallel spins and wasn't followed up.", "In r²SCAN+rVV10, a gap as narrow as this crystal's is often half the real one, or less."]}, "run_times": {"this_property": ["Our DFT code, r²SCAN+rVV10 single point with Bader charges (20 atoms, 72 k-points, spin-polarised): 95 s on 16 vCPUs (Intel Xeon)."]}}